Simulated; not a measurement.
{"material": "amorphous Si₅₆Al₂₂B₂₂ oxynitride with 22% N", "nominal_atomic_percent": {"Al": 8.45, "B": 8.45, "N": 13.55, "O": 48.04, "Si": 21.51}, "how_its_cells_were_made": "The learned potential PET-MAD-S 1.6 cooled 6 melts of about 101 atoms (starting temperature 4100 to 4400 K) at 110 to 120 K/ps, with its pressure corrected to DFT's, to 45% of their starting temperature, and then to 300 K in a few ps. VASP, in r²SCAN+rVV10 without spin, then relaxed each glass's atoms and volume at 0 K. Springs kept the hot anions from pairing. So fast a quench leaves more disorder than a real glass has, and the composition may really crystallise or unmix.", "cell": "Number 1 of 6. One cell's values scatter about the glass's.", "atoms_in_the_cell": {"Al": 9, "B": 9, "N": 14, "O": 50, "Si": 22}, "structure": {"method": "A learned potential's quench, last relaxed in r²SCAN+rVV10 by our DFT code.", "cubic_cell_side_angstrom": 10.916, "positions_angstrom": {"Al": [[5.66, 3.88, 6.6], [4.89, 5.91, 1.95], [1.27, 5.98, 9.03], [6.71, 0.78, 7.71], [3.87, 6.15, 10.21], [6.72, 8.29, 2.62], [9.65, 7.41, 1.08], [7.07, 2.61, 1.31], [8.14, 5.47, 2.38]], "B": [[1.73, 10.7, 8.2], [2.71, 8.37, 8.69], [3.23, 2.7, 6.35], [0.77, 1.23, 10.51], [9.26, 9.01, 3.45], [9.69, 3.37, 8.15], [0.53, 0.19, 1.92], [4.17, 8.45, 1.2], [10.7, 1.06, 8.28]], "N": [[1.25, 6.39, 4.53], [9.09, 3.4, 9.56], [10.49, 0.91, 9.75], [0.45, 7.42, 1.92], [6.11, 3.02, 5.01], [10.48, 2.31, 7.61], [7.81, 1.22, 9.13], [8.82, 5.7, 0.73], [5.26, 2.41, 1.3], [10.42, 6.06, 9.49], [1.2, 0.42, 0.67], [2.88, 9.12, 1.04], [0.41, 10.9, 7.55], [1.69, 9.35, 8.71]], "O": [[10.57, 1.1, 2.44], [5.56, 0.54, 4.07], [9.09, 10.33, 3.75], [5.35, 8.9, 1.69], [6.99, 10.9, 6.21], [3.91, 3.78, 6.79], [0.88, 9.99, 2.62], [3.88, 2.68, 3.62], [9.16, 4.33, 7.38], [0.16, 4.12, 0.42], [8.5, 1.93, 3.99], [6.64, 3.47, 10.41], [1.49, 2.33, 10.09], [8.45, 1.72, 0.8], [6.49, 5.24, 7.17], [3.76, 8.5, 7.89], [10.66, 3.77, 5.34], [2.55, 7.2, 9.44], [8.21, 4.52, 4.95], [3.33, 0.71, 2.14], [4.71, 9.6, 5.7], [7.46, 3.78, 2.61], [10.77, 1.19, 5.06], [2.69, 8.19, 3.37], [9.27, 8.29, 10.57], [2.31, 4.89, 10.1], [2.62, 0.79, 8.32], [3.81, 0.25, 10.55], [2.65, 3.23, 1.32], [0.82, 8.3, 6.41], [5.99, 7.74, 7.0], [4.23, 2.63, 9.6], [6.54, 2.74, 7.72], [4.13, 7.09, 0.83], [7.82, 6.91, 8.74], [8.55, 8.41, 2.34], [1.87, 2.62, 6.25], [6.72, 9.05, 4.16], [9.85, 8.46, 8.11], [10.02, 6.29, 6.02], [3.97, 1.59, 5.93], [3.81, 5.81, 3.3], [5.23, 6.33, 9.17], [5.19, 0.4, 8.38], [6.55, 6.44, 2.45], [10.13, 8.24, 4.13], [3.71, 7.14, 5.59], [4.65, 4.84, 0.42], [9.6, 5.85, 3.28], [1.39, 5.87, 7.31]], "Si": [[9.8, 4.89, 10.59], [5.02, 3.33, 10.82], [0.7, 6.7, 6.13], [0.32, 2.41, 6.02], [7.56, 3.22, 4.23], [0.29, 9.19, 7.67], [3.76, 2.25, 2.1], [6.38, 6.56, 8.07], [9.52, 4.78, 5.85], [6.06, 10.22, 5.04], [9.75, 0.89, 3.84], [1.67, 3.66, 0.09], [4.9, 1.9, 4.64], [7.42, 2.88, 9.07], [2.83, 10.79, 0.84], [10.85, 6.87, 3.48], [9.29, 7.41, 9.22], [9.02, 1.54, 10.22], [4.54, 8.22, 6.5], [2.9, 6.81, 4.2], [4.0, 1.02, 9.17], [1.67, 8.61, 2.17]]}}, "density": {"method": "The volume that VASP's r²SCAN+rVV10 gave after the learned potential's quench.", "known_error": "It was 4% from the measured density (root mean square) in 45 oxide glasses and dense films.", "g_per_cm3": 2.49}, "thermal_conductivity": {"method": "Calculated by the harmonic theory of Allen and Feldman, in r²SCAN+rVV10 without spin, by our plane-wave PAW DFT code. That relaxed the cell's atoms again at its volume, to 0.003 eV/Å, and found its force constants by perturbation theory, at 500 eV and Γ. They were interpolated to 4×4×4 wavevectors, with the long-ranged forces of the Born charges. A mode's diffusivity sums its couplings to the others by the heat flux, and we gave that sum's delta function a Gaussian's standard deviation of 1.6 meV, which is four spacings of the lower half of the modes. The modes have Bose–Einstein statistics, and the structure is frozen at every temperature. Anharmonicity, the long free paths of sound waves, any electrons' heat and a film's interfaces are left out.", "known_error": "It usually reads low, and it failed its check on films. For about 55 bulk oxide glasses at room temperature, it gave a median 0.8 of the measured value, and 0.65 to 1.1 for eight in ten. About a quarter of those were measured as diffusivities, which we multiplied by our own heat capacities. For 19 oxide and nitride films the median was 0.8 too, but that range was 0.5 to 1.6, and it predicted the changes between one laboratory's films no better than assuming none. In–Zn and In–Ga–Zn oxides read 0.45 to 0.75, and no oxide of Hf or Zr could be checked. Other temperatures are nearly unchecked, and the cold values can be much lower still, as Si₃N₄'s was at 100 K.", "at_300_k_w_per_m_k": 0.949, "along_x_y_and_z_at_300_k_w_per_m_k": [1.08, 0.828, 0.934], "by_temperature_w_per_m_k": {"100 K": 0.417, "150 K": 0.615, "200 K": 0.76, "250 K": 0.868, "300 K": 0.949, "400 K": 1.06, "500 K": 1.13, "600 K": 1.17}}, "dielectric_response": {"method": "Perturbation theory in r²SCAN+rVV10 by our DFT code, on a shifted 2×2×2 mesh, with the ions' part from the harmonic modes at Γ. One soft mode can dominate that part in a cell.", "known_error": "These weren't themselves checked against measurements. In 356 oxide cells both constants were a median 2% above those of a method in VASP, whose static constant erred by about 25% against measured oxides. That one was 1.6 to 1.8 times too high for five of nine films with much La or Zr, and only 0.4 to 0.6 of the four highest measured constants, those of Nb₂O₅, SrTa₂O₆, LaLuO₃ and a bismuth borate.", "electronic_dielectric_constant": 2.62, "static_dielectric_constant": 5.14, "mean_born_charges_e": {"Al": 2.73, "B": 2.11, "N": -1.99, "O": -1.73, "Si": 3.21}}, "run_times": ["r²SCAN+rVV10 relaxation, perturbation theory with a field and Allen–Feldman sums in our DFT code (104 atoms): 369 s on 16 vCPUs (AMD EPYC)."]}